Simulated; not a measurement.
{"formula": "Li2O", "space_group": "Fm-3m", "property": "relaxed structure and ground state", "method": {"name": "B3LYP", "program": "dft", "in_general": "The crystal is relaxed with density functional theory in a plane-wave PAW code, using B3LYP, a hybrid functional that was fitted to molecules, with a fifth of exact exchange, with spin. DFT starts from a learned potential's guess (PET-MAD or PET-OMat) where that lies near the starting structure, and from the starting structure too where the guess goes far. A few collinear magnetic orders are tried wherever a moment survives, and the relaxation keeps the starting symmetry unless such an order lowers it. All this is at 0 K, for perfectly ordered crystals, without zero-point energy, spin–orbit coupling, a Hubbard U or long-range dispersion forces. Here r²SCAN relaxes each crystal first and searches its magnetic orders. B3LYP then relaxes it again on a coarser k-mesh, and its energy is corrected to the usual mesh by the change that r²SCAN shows between the two. In HSE06, where we tested it, that leaves an error of about 2 meV per atom in an insulator, and up to 20 in a metal. Where both functionals give a crystal no moments and a gap of over 0.15 eV, and r²SCAN shows that the coarser mesh displaces its structure, that is corrected in the same way."}, "values": {"volume_Å3_per_atom": 8.02, "density_g_per_cm3": 2.06, "formation_energy_eV_per_atom": -2.109, "band_gap_eV": 7.22, "least_direct_gap_eV": 7.7, "magnetic_order": "none"}, "structure": {"cell": {"a": 4.582}, "sites": [["Li", "8c", 0.25, 0.25, 0.25], ["O", "4a", 0, 0, 0]], "relaxed_in": "B3LYP", "starting_structure": "a measured one from the Crystallography Open Database", "before_relaxation": {"space_group": "Fm-3m", "cell": {"a": 4.614}, "sites": [["Li", "8c", 0.25, 0.25, 0.25], ["O", "4a", 0, 0, 0]]}}, "measured": ["Measured at an unlisted temperature: a = 4.614 Å (David et al., Journal of the American Chemical Society, 2007; COD 4121514). The relaxed volume is 2.1% smaller."], "notes_on_the_results": {"notes": ["Relaxed Li₂O: space group Fm-3m, 3 atoms in the primitive cell, 8.02 Å³ per atom, 2.06 g/cm³", "Neighbours: Li has 4 O at 1.98 Å [LiO₄ tetrahedron]. O has 8 Li at 1.98 Å [OLi₈ cube]. The shortest Li–Li distance is 2.29 Å.", "Formation energy: −2.109 eV per atom, from bcc Li (space group Im-3m) and O₂ molecules.", "Magnetism: no moments.", "r²SCAN had relaxed the crystal to 7.97 Å³ per atom.", "Band gap (B3LYP): 7.22 eV, indirect, from Γ to X. The least direct gap is 7.70 eV, at Γ. On this structure r²SCAN's gap is 5.75 eV, and its least direct gap is 6.16 eV."]}, "run_times": {"this_calculation": ["r²SCAN single point, 4 runs (3 atoms): from 1 s (12×12×12 k-mesh) to 2 s (7×7×7 k-mesh, spin-polarised) on 4 vCPUs (Intel Xeon), summing to 5 s.", "r²SCAN relaxation (3 atoms, 7×7×7 k-mesh, 5 steps): 2 s on 4 vCPUs (Intel Xeon).", "B3LYP relaxation (3 atoms, 5×5×5 k-mesh, 4 steps): 6 s on 16 vCPUs (Intel Xeon).", "r²SCAN single point with band energies, 3 runs (3 atoms, 7×7×7 k-mesh): from 1 s (bands at 96 k-points) to 1 s (bands at 6 k-points) on 4 vCPUs (Intel Xeon), summing to 3 s.", "B3LYP single point with band energies (3 atoms, 6×6×6 k-mesh, bands at 1 k-point): 2 s on 16 vCPUs (Intel Xeon).", "Together these used 2.8 vCPU-minutes."]}}